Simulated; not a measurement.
{"formula": "BaAuAs", "space_group": "P6_3/mmc", "property": "Seebeck coefficient against doping and temperature", "of": {"carriers": "electrons"}, "method": {"name": "Boltzmann equation at a constant relaxation time, on r²SCAN's bands with spin–orbit coupling and without rVV10", "program": "The DFT code and BoltzTraP2 26.3.1", "known_error": "In our tests on six undoped semimetals at 300 K, it had the wrong sign in four, and missed the measured coefficients by 9 to 177 μV/K. In later tests with the DFT code on ScAs and WSi₂, whose bands overlap by over 1 eV, it had the right signs, and missed their small coefficients by up to 7 μV/K. Our only test on a doped crystal whose bands overlap by over 0.1 eV in r²SCAN was Cu₃SbSe₄, which is really a semiconductor, and there it missed measured coefficients by up to 340 μV/K. Our checks add no k-points between the lines that a note describes, so a value can occasionally be off by several times what they show, above all where many bands cross near an edge, as in a supercell. The valence and conduction bands come so close near the Fermi level that the interpolation may not follow them, which our checks wouldn't show. That can put the mean conductivities about 10% off, the first set's mean coefficients about 10% or 10 μV/K, whichever is more, and the other values perhaps further."}, "notes": ["Each mass is that of one parabolic band with as many electrons and the same conductivity or Seebeck coefficient. Those are of the electrons alone, and count the undoped crystal's own among them.", "The values without an axis are for grains of all orientations side by side.", "While one sign of carrier conducts, the coefficient depends on how the relaxation time changes with energy, and not on its length. The second set of values has scattering in proportion to the density of states, which in doped crystals missed measurements by more, nearly always falling short, and sometimes had the wrong sign. Among undoped semimetals it had the measured sign in CoSi, NbP, NbAs, TaAs and ScAs, but on r²SCAN's bands not in Fe₂VAl.", "Doping only moves the Fermi level in the static crystal's bands, which is crude at 10²¹ per cm³. Phonon drag and polarons are left out, and whether the crystal can be so doped or so heated isn't calculated."], "caution": "Some of these results are doubtful; see the notes after them.", "structure": {"cell": {"a": 4.553, "c": 9.032}, "sites": [["Ba", "2a", 0, 0, 0], ["Au", "2c", "1/3", "2/3", 0.25], ["As", "2d", "1/3", "2/3", 0.75]], "relaxed_in": "r²SCAN+rVV10", "starting_structure": "a calculated one from the Materials Project"}, "values": {"net_doping_per_cm3": [1e+18, 1e+19, 1e+20, 1e+21], "seebeck_coefficient_microvolt_per_K": {"300 K": [15, 12, -45, -23], "600 K": [-9, -13, -52, -48], "900 K": [-25, -28, -55, -72]}, "seebeck_coefficient_with_scattering_by_density_of_states_microvolt_per_K": {"300 K": [-3, -6, 14, 7], "600 K": [-1, 0, 9, 18], "900 K": [2, 3, 9, 29]}, "seebeck_coefficient_by_axis_microvolt_per_K": {"a": {"300 K": [15, 11, -45, -22], "600 K": [-9, -13, -51, -46], "900 K": [-24, -27, -53, -69]}, "c": {"300 K": [33, 30, -48, -40], "600 K": [1, -5, -83, -78], "900 K": [-53, -58, -106, -113]}}, "conductivity_over_relaxation_time_1e18_per_ohm_m_s": {"300 K": [18, 18, 22, 74], "600 K": [21, 21, 24, 71], "900 K": [25, 25, 27, 67]}, "conductivity_over_relaxation_time_by_axis_1e18_per_ohm_m_s": {"a": {"300 K": [26, 25, 32, 100], "600 K": [30, 30, 35, 99], "900 K": [36, 36, 39, 93]}, "c": {"300 K": [1.8, 1.7, 1.7, 17], "600 K": [2.2, 2.2, 2.5, 16], "900 K": [2.9, 3.0, 3.4, 15]}}, "undoped_seebeck_coefficient_microvolt_per_K": {"300 K": 15, "600 K": -8, "900 K": -25}, "undoped_seebeck_coefficient_with_scattering_by_density_of_states_microvolt_per_K": {"300 K": -3, "600 K": -1, "900 K": 2}, "undoped_seebeck_coefficient_by_axis_microvolt_per_K": {"a": {"300 K": 15, "600 K": -9, "900 K": -24}, "c": {"300 K": 33, "600 K": 2, "900 K": -53}}, "undoped_conductivity_over_relaxation_time_1e18_per_ohm_m_s": {"300 K": 18, "600 K": 21, "900 K": 25}, "undoped_conductivity_over_relaxation_time_by_axis_1e18_per_ohm_m_s": {"a": {"300 K": 26, "600 K": 30, "900 K": 36}, "c": {"300 K": 1.8, "600 K": 2.2, "900 K": 2.9}}, "undoped_carriers_of_each_sign_per_cm3": {"300 K": 3.3e+19, "600 K": 5.3e+19, "900 K": 8.6e+19}, "fermi_level_above_the_conduction_band_bottom_eV": {"300 K": [0.21, 0.22, 0.3, 0.55], "600 K": [0.21, 0.22, 0.28, 0.54], "900 K": [0.2, 0.21, 0.26, 0.51]}, "conductivity_mass_in_electron_masses": {"300 K": [0.1, 0.1, 0.13, 0.38], "600 K": [0.13, 0.13, 0.17, 0.4], "900 K": [0.19, 0.19, 0.21, 0.42]}, "seebeck_mass_in_electron_masses": {"300 K": [0.26, 0.27, 0.42, 0.78], "600 K": [0.35, 0.36, 0.46, 0.82], "900 K": [0.47, 0.47, 0.53, 0.87]}, "highest_power_factor_over_relaxation_time_1e10_W_per_m_K2_s": {"300 K": 6.0, "600 K": 18, "900 K": 35}, "doping_at_that_power_factor_per_cm3": {"300 K": 2e+20, "600 K": 5e+20, "900 K": 1e+21}, "seebeck_coefficient_at_that_power_factor_microvolt_per_K": {"300 K": -44, "600 K": -62, "900 K": -72}, "overlap_of_these_bands_eV": 0.26}, "ground_state": {"method": "r²SCAN+rVV10", "program": "dft", "energy_above_hull_meV_per_atom": 0, "magnetic_order": "none"}, "notes_on_the_results": {"notes": ["The undoped crystal's own electrons and holes change the coefficient by 10 μV/K or more up to 10²⁰ per cm³ at 300 K, up to 10²⁰ at 600 K and up to 10²⁰ at 900 K, and the second set's often at heavier doping and lower temperature too. Those values, of which some even have their sign reversed, hang on the overlap, and on giving electrons and holes the same relaxation time. r²SCAN can close a real gap.", "The bands have an overlap of 0.26 eV, against an overlap of 0.29 eV without spin–orbit coupling. A narrow gap or an overlap can change much with the method, and these results with it.", "Within 0.3 eV of their bottom, the conduction bands have minima at a point near k = (0, 0, 0.46) (2 valleys). Here k is in the reciprocal axes of the conventional cell. Valleys with a barrier of under 15 meV between them count as one. Where two bands cross, the interpolation can make the crossing look like a valley.", "The sums count the calculated bands' states within 1.2 eV of the band edges, with BoltzTraP2's limit on the Fermi function's argument (fd._FD_XMAX) set to 60. For the second set, our script finds the mean squared velocity at each energy in bins of 0.005 meV, on up to eight randomly shifted k-meshes.", "BoltzTraP2 interpolated the bands from 384 k-points that symmetry leaves distinct, and misses further points near the edges by about 5 meV. The crystal's lattice planes lie up to 9.0 Å apart, so each k-point near a band edge was put on a line of 16 across the zone, at right angles to those planes. As a check, the sums were repeated with lines of half as many, and with a Fourier series that is smoother from one line to the next, and on a coarser mesh of the interpolated bands, each time with other random shifts. That changes the given tables of Seebeck coefficients and conductivities by 4% or less, with a coefficient's size taken as at least 86 μV/K and at most 500.", "If the real crystal has a gap, even HSE06 may leave it too narrow or closed, since the structure was relaxed without one, which can move the bonds that set it.", "The undoped values hang on the overlap, and the coefficient above all on the assumption that electrons and holes have the same relaxation time. At 300 and 900 K the two sets disagree even in its sign, so the bands alone don't settle it.", "The highest power factor is sought among the dopings of 10¹⁷ to 10²¹ per cm³ that give the coefficient the carriers' own sign, and leave the Fermi level within 0.5 eV of the overlap. At 900 K it is still rising at one of those limits. At 300, 600 and 900 K its coefficient is under 100 μV/K in size, so the carriers' own conduction of heat would leave a poor thermoelectric."]}, "run_times": {"this_property": ["r²SCAN single point, 3 runs (6 atoms): from 5 s (75 k-points) to 11 s (726 k-points) on 4 vCPUs (AMD EPYC), summing to 23 s.", "r²SCAN single point with band energies, 3 runs (6 atoms, 405 k-points): from 10 s (bands at 18 k-points) to 23 s (bands at 147 k-points) on 4 vCPUs (AMD EPYC), summing to 44 s.", "r²SCAN single point with band energies (6 atoms, 405 k-points, bands at 373 k-points): 9 s on 16 vCPUs (AMD EPYC).", "r²SCAN+SOC single point with band energies, 4 runs (6 atoms, 405 k-points): from 13 s (bands at 30 k-points) to 23 s (bands at 149 k-points) on 16 vCPUs (AMD EPYC), summing to 77 s.", "r²SCAN+SOC single point with band energies (6 atoms, 405 k-points, bands at 106 k-points): 2.0 min on 4 vCPUs (Intel Xeon).", "BoltzTraP2, band interpolation and Boltzmann transport, 4 runs (6 atoms, 6 bands): from 21 s to 51 s (both of those: 384 irreducible k-points) on 4 vCPUs (AMD EPYC), summing to 2.3 min.", "BoltzTraP2, band interpolation and search for valleys (6 atoms, 6 bands, 284 irreducible k-points): 10 s on 4 vCPUs (Intel Xeon).", "Together these used 46 vCPU-minutes."]}}